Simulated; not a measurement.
{"formula": "CsTmZnSe3", "space_group": "Cmcm", "property": "electric field gradients and quadrupole couplings", "method": {"name": "r²SCAN+rVV10", "program": "our DFT code", "known_error": "In our tests on 74 crystals, 83 quadrupole couplings of various elements lay typically 10% from the measured ones, and within 25% four times in five, though small ones can be far off."}, "notes": ["The gradients are for atoms at rest. Vzz is the tensor's principal value of largest size. A coupling is the size of eQVzz/h, for the isotope's tabulated quadrupole moment Q (Stone, IAEA, INDC(NDS)-0833, 2021). A site's number counts its element's sites in the structure's order.", "Any hyperfine field from the 4f moments of Tm is left out.", "The remaining notes are on the crystal's structure and ground state.", "Tm is calculated as trivalent, with its 4f electrons held in the core, so their moment and levels are left out. Its PAW file is pslibrary's, regenerated with an added f projector that was set by agreement with VASP.", "Tm's empty 4f level may really lie below the conduction band, and narrow the gap.", "The gap in r²SCAN+rVV10 is usually too narrow, unless a real 4f level lies inside it."], "structure": {"cell": {"a": 4.08, "b": 15.806, "c": 10.761}, "sites": [["Cs", "4c", 0, 0.2583, 0.25], ["Tm", "4a", 0, 0, 0], ["Zn", "4c", 0, 0.5407, 0.25], ["Se", "4c", 0, 0.946, 0.25], ["Se", "8f", 0, 0.3822, 0.5556]], "relaxed_in": "r²SCAN+rVV10", "starting_structure": "a measured one from the Crystallography Open Database"}, "values": {"sites": {"Cs": {"Vzz_1e21_V_per_m2": 6.24, "asymmetry": 0.4, "isotope": "133Cs", "quadrupole_coupling_size_MHz": 0.518, "highest_NQR_line_MHz": 0.109}, "Tm": {"Vzz_1e21_V_per_m2": null}, "Zn": {"Vzz_1e21_V_per_m2": -3.66, "asymmetry": 0.21, "Vzz_axis": "along c", "isotope": "67Zn", "quadrupole_coupling_size_MHz": 10.8, "highest_NQR_line_MHz": 3.21}, "Se1": {"Vzz_1e21_V_per_m2": 10.5, "asymmetry": 0.62}, "Se2": {"Vzz_1e21_V_per_m2": 15.2, "asymmetry": 0.03}}}, "ground_state": {"method": "r²SCAN+rVV10", "program": "our DFT code", "energy_above_hull_meV_per_atom": 0, "magnetic_order_without_4f_moments": "none"}, "notes_on_the_results": {"notes": ["In 10²¹ V/m², Vzz comes out as +6.85 (asymmetry 0.21) at Tm. That isn't given as a value, since the 4f electrons are frozen as a round shell, which leaves out their own gradient."]}, "run_times": {"this_property": ["Our DFT code, r²SCAN+rVV10 single point with electric field gradients (12 atoms, 120 k-points): 36 s on 4 vCPUs (AMD EPYC)."]}}